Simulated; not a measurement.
{"formula": "Sr2Pd6Si", "space_group": "R-3m", "property": "electric field gradients and quadrupole couplings", "method": {"name": "r²SCAN", "program": "our DFT code", "known_error": "In our tests on 74 crystals, 83 quadrupole couplings of various elements lay typically 10% from the measured ones, and within 25% four times in five, though small ones can be far off."}, "notes": ["The gradients are for atoms at rest. Vzz is the tensor's principal value of largest size. A coupling is the size of eQVzz/h, for the isotope's tabulated quadrupole moment Q (Stone, IAEA, INDC(NDS)-0833, 2021).", "The gradient at Pd is what is left of large parts that cancel. In our repeats of gradients over 0.3 × 10²¹ V/m² that passed our other checks, our DFT code's and VASP's sizes differed by over a quarter at 3 of 36 sites of Pd and 12 of 55 of Pt."], "caution": "Some of these results are doubtful; see the notes after them.", "values": {"sites": {"Sr": {"Vzz_1e21_V_per_m2": 0.24, "asymmetry": 0.0, "isotope": "87Sr", "quadrupole_coupling_size_MHz": 1.79, "highest_NQR_line_MHz": 0.298}, "Pd": {"Vzz_1e21_V_per_m2": -8.46, "asymmetry": 0.04, "Vzz_axis": "at 33° to its shortest bond (to Si)", "isotope": "105Pd", "quadrupole_coupling_size_MHz": 135, "highest_NQR_line_MHz": 40.5}, "Si": {"Vzz_1e21_V_per_m2": -3.1, "asymmetry": 0.0}}}, "structure": {"cell": {"a": 5.903, "c": 16.602}, "sites": [["Sr", "6c", 0, 0, 0.2677], ["Pd", "18h", 0.1646, 0.8354, 0.5668], ["Si", "3a", 0, 0, 0]], "relaxed_in": "r²SCAN", "starting_structure": "a guess, made by putting other elements into another crystal's structure, and relaxing or resizing it with learned potentials"}, "ground_state": {"method": "r²SCAN", "program": "our DFT code", "energy_above_hull_meV_per_atom": 0, "magnetic_order": "none"}, "notes_on_the_results": {"notes": ["Among the atoms of Pd, Vzz lies along 3 different directions.", "By Löwdin's projections, Pd's d orbitals hold 9.39 electrons, and dxy + dx²−y² − (dxz + dyz)/2 − dz² is +0.09, with z along the axis of Vzz. These counts move charge from anions to cations, so they compare only between sites with like neighbours, and to about 0.03 electron. A positive imbalance makes Vzz more positive, but uneven p orbitals, which aren't counted, often outweigh it.", "At Sr and Si, a coarser mesh of k-points may change the gradient by up to a quarter, or by 0.04 × 10²¹ V/m² where it is small."]}, "run_times": {"this_property": ["Our DFT code, r²SCAN single point with electric field gradients, 2 runs (9 atoms): 9 s (11×11×11 k-mesh) and 14 s (14×14×14 k-mesh) on 16 vCPUs (AMD EPYC).", "Our DFT code, r²SCAN single point (9 atoms, 675 k-points): 20 s on 4 vCPUs (AMD EPYC).", "Together these used 7.5 vCPU-minutes."]}}